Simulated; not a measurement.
{"formula": "CsSO3F", "space_group": "P2_1/c", "property": "electric field gradients and quadrupole couplings", "method": {"name": "r²SCAN", "program": "dft", "known_error": "In our tests on 74 crystals, 83 quadrupole couplings of various elements lay typically 10% from the measured ones, and within 25% four times in five, though small ones can be far off."}, "notes": ["The gradients are for atoms at rest. Vzz is the tensor's principal value of largest size. A coupling is the size of eQVzz/h, for the isotope's tabulated quadrupole moment Q (Stone, IAEA, INDC(NDS)-0833, 2021). A site's number counts its element's sites in the structure's order.", "The remaining notes are on the crystal's structure and ground state.", "The gap in r²SCAN is typically 20 to 30% too narrow, by our tests."], "caution": "The crystal's structure or ground state is in some doubt; see the notes after the results.", "values": {"sites": {"Cs": {"Vzz_1e21_V_per_m2": 1.62, "asymmetry": 0.78, "isotope": "133Cs", "quadrupole_coupling_size_MHz": 0.134, "highest_NQR_line_MHz": 0.027}, "S": {"Vzz_1e21_V_per_m2": 10.2, "asymmetry": 0.03, "isotope": "33S", "quadrupole_coupling_size_MHz": 17.2, "highest_NQR_line_MHz": 8.59}, "O1": {"Vzz_1e21_V_per_m2": 12.7, "asymmetry": 0.28, "Vzz_axis": "towards a neighbouring S", "isotope": "17O", "quadrupole_coupling_size_MHz": 7.88, "highest_NQR_line_MHz": 2.33}, "O2": {"Vzz_1e21_V_per_m2": 12.8, "asymmetry": 0.28, "Vzz_axis": "towards a neighbouring S", "isotope": "17O", "quadrupole_coupling_size_MHz": 7.92, "highest_NQR_line_MHz": 2.34}, "O3": {"Vzz_1e21_V_per_m2": 12.8, "asymmetry": 0.27, "Vzz_axis": "towards a neighbouring S", "isotope": "17O", "quadrupole_coupling_size_MHz": 7.94, "highest_NQR_line_MHz": 2.35}, "F": {"Vzz_1e21_V_per_m2": 23.0, "asymmetry": 0.0}}}, "structure": {"cell": {"a": 7.935, "b": 7.89, "c": 8.14, "beta": 118.2}, "sites": [["Cs", "4e", 0.2358, 0.1096, 0.2419], ["S", "4e", 0.2383, 0.5915, 0.2326], ["O", "4e", 0.0967, 0.7127, 0.1144], ["O", "4e", 0.1855, 0.0094, 0.8492], ["O", "4e", 0.336, 0.4997, 0.149], ["F", "4e", 0.4064, 0.7123, 0.3817]], "relaxed_in": "r²SCAN", "starting_structure": "a calculated one from the Materials Project"}, "ground_state": {"method": "r²SCAN", "program": "dft", "energy_above_hull_meV_per_atom": 0, "magnetic_order": "none"}, "notes_on_the_results": {"notes": ["By Löwdin's projections, O1's p orbital along the axis of Vzz holds 1.44 electrons, and the two across it 1.75 each on average; O2's p orbital along the axis of Vzz holds 1.44 electrons, and the two across it 1.75 each on average; O3's p orbital along the axis of Vzz holds 1.44 electrons, and the two across it 1.75 each on average. These counts move charge from anions to cations, so they compare only between sites with like neighbours, and to about 0.03 electron. In our tests such counts followed large changes of a gradient, but not always those of about 10%.", "The remaining notes are on the crystal's structure and ground state.", "The crystal's relaxation moved far from the starting structure."]}, "run_times": {"this_property": ["r²SCAN single point with electric field gradients (24 atoms, 90 k-points): 11 s on 16 vCPUs (AMD EPYC).", "r²SCAN single point (24 atoms, 90 k-points): 15 s on 16 vCPUs (AMD EPYC).", "Together these used 6.9 vCPU-minutes."]}}